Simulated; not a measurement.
{"formula": "MgNi2(SeO3)2Cl2", "space_group": "C2/m", "property": "band gap", "method": {"name": "HSE06, without phonons or spin–orbit coupling", "program": "dft", "known_error": "In our tests on 44 magnetic insulators of 3d metals, HSE06 missed the measured gap, mostly an edge of absorption, by 0.7 eV on average, and was usually too wide."}, "notes": ["Whether the gap is direct is judged in the zone of the magnetic cell, which is twice as large as the crystal's primitive cell and folds its bands.", "Excitations within a partly filled d shell can absorb light far below this gap.", "The remaining notes are on the crystal's structure and ground state.", "r²SCAN+U can choose the wrong magnetic order, or give one to a crystal that really has none."], "structure": {"cell": {"a": 9.313, "b": 6.46, "c": 7.03, "beta": 117.41}, "sites": [["Mg", "2a", 0, 0, 0], ["Ni", "4i", 0.4694, 0, 0.2147], ["Se", "4i", 0.1444, 0, 0.7244], ["Cl", "4i", 0.3011, 0, 0.3868], ["O", "4i", 0.3475, 0, 0.8835], ["O", "8j", 0.0714, 0.1879, 0.8312]], "relaxed_in": "r²SCAN+U (U = 2.4 eV on Ni)", "starting_structure": "a calculated one from the Open Quantum Materials Database"}, "values": {"band_gap_eV": 4.61, "gap_type": "indirect", "least_direct_gap_eV": 4.69, "sizes_of_the_largest_moments_within_atomic_spheres_μB": {"Ni": 1.72}}, "ground_state": {"method": "r²SCAN+U", "program": "dft", "energy_above_hull_meV_per_atom": 66, "band_gap_eV": 3.53, "magnetic_order": "antiferromagnetic"}, "run_times": {"this_property": ["HSE06 single point with band energies (26 atoms, 18 k-points, bands at 8 k-points, spin-polarised): 1.8 min on 16 vCPUs (Intel Xeon)."]}}